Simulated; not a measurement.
{"series": "2 H at the O vacancy of amorphous SiO₂ in a stack of SiO₂ on Si(001) (model 3), by its depth at interface 1, Si(001) under SiO₂", "what_changes": "its depth, and with it the local bonds and strain, which differ from site to site", "about": "These values are gathered from the members' own records, and the series may have further members that aren't given here. A pair of members is compared in the methods that have both. The methods disagree on it if two put it in opposite orders, each by more than any stated margin, and it's otherwise too close to tell if one is within that margin. Signs are counted likewise. A percentage is null where the mean size is within the margin. Agreement between methods doesn't show that they're right.", "quantities": [{"quantity": "the binding energy against the free atoms or radicals, in eV, with the Fermi level at mid-gap in Si", "methods_and_checks": ["Plane-wave PAW DFT, with waves that fade out about a cutoff of 510 eV and end at 561, the one k-point (¼, ¼, ¼) and 0.01 eV of Gaussian smearing. The meta-GGA r²SCAN and the screened hybrid HSE06 each relaxed all the atoms, at a fixed lattice. The learned potential PET-MAD proposed the forms. Each defect is in its lowest held charge, and a group such as OH is whole unless a note says otherwise. A layer's band edges are calculated apart, in the same functional on a k-mesh, and lined up by the potential at its inner atoms. They are the bulk material's, and lack a thin layer's confinement, though a monolayer's are those of the lone sheet. A crystal's have r²SCAN's shift from spin–orbit coupling, which nothing else has, and a glass's lie in the tails of its bands. Against 10 measured activation energies of H₂'s reaction with dangling bonds and of the H's loss, with zero-point terms, HSE06 was 0.35 eV off on average (16% of their size). That missed our marks, but beat predicting no change between like cases. The others' mean misses were: HISS 0.36 eV (17%), r²SCAN 0.39 eV (18%). At the Si and Ge of a channel, its barriers counted from H₂ in the gas were on average 0.33 eV too low (21%), and its energies to free an H atom 0.48 eV too high (18%). Some of the measured barriers count from H₂ dissolved in the oxide, which could move that first error by 0.1 eV (6%) either way. Those are all in Si, SiGe, SiC or SiO₂, and no other material's, passivant's or step's energy was checked. r²SCAN's anharmonic X–H stretches were on average 2.6% from 12 measured ones, some of them on free surfaces. That failed our check, as it did no better between like cases than predicting no change. Against 10 measured levels of dangling bonds at Si and SiC under SiO₂, HSE06 was 0.58 eV off on average (28% of the gap). That failed our check, as it did no better between like cases than predicting no change. On Si its +1/0 levels were on average 0.31 eV too low (28%), and its 0/−1 levels 0.13 eV too high (12%). On SiC those of a C adatom over a second-layer C, which may not be the measured centre, were 2.01 eV too high (62%). Against 46 measured levels of main-group defects in bulk crystals, placed in the middle of such stacks' channels, HSE06 gave a value for 43, and was 0.13 eV off on average (7% of the gap). That missed our marks, but beat predicting no change between like cases. Against 24 measured levels of transition metals placed likewise, HSE06 was 0.18 eV off on average (13% of the gap). That passed our check. Against 9 measured levels in insulators, which are less surely assigned, HSE06 gave a value for 7, and was 0.54 eV off on average (8% of the insulator's calculated gap), mostly too low. That missed our marks, but beat predicting no change between like cases. Against 36 measured valence offsets at insulators, HSE06 was 0.73 eV off on average (36% of their size), mostly too low. That missed our marks, but beat predicting no change between like cases. HSE06's isotropic hyperfine couplings were a median of 22% from 9 measured ones. That missed our marks, but beat predicting no change between like cases. For SiO₂ on Si(001) (model 3), the HSE06 barrier for holes from Si into amorphous SiO₂, as a mean over its interfaces, is 0.69 eV (15%) under the median of 4 laboratories' measurements. For SiO₂ on Si(001) (model 3), the HSE06 barrier for electrons from the valence edge of Si into amorphous SiO₂, as a mean over its interfaces, is 0.55 eV (13%) under the median of 2 laboratories' measurements. On SiO₂ on Si(001) (model 3): The disorder of so small a cell leaves a built-in field of about 0.5 V/nm in the film, in HSE06, which shifts its levels with depth."], "members": [{"member": "at a depth of -0.3 Å (O208, which was bonded to two Si)", "HSE06": 4.95, "HISS": 5.14, "r²SCAN": 5.1}, {"member": "at a depth of 0.4 Å (O203, which was bonded to two Si)", "HSE06": 4.95, "HISS": 5.14, "r²SCAN": 5.19}, {"member": "at a depth of 1.8 Å (O200, which was bonded to two Si)", "note": "In HSE06's charge +2 the passivant has left the vacancy's neighbours, and bonds only to O174 and O208. That charge's energies and levels are those of the open vacancy with the passivant beside it. In HSE06's charge +1 the passivant has left the vacancy's neighbours, and bonds only to O174 and O208. That charge's energies and levels are those of the open vacancy with the passivant beside it. Bare: In charge 0 the atoms ended in different forms in HSE06 and r²SCAN, so part of their difference is one of structure.", "HSE06": 5.17, "HISS": 5.35, "r²SCAN": 5.44}, {"member": "at a depth of 5.6 Å (O153, which was bonded to two Si)", "note": "In HSE06's charge +4 the passivant has left the vacancy's neighbours, and bonds only to O176 and O201. That charge's energies and levels are those of the open vacancy with the passivant beside it. In HSE06's charge +3 the passivant has left the vacancy's neighbours, and bonds only to O176 and O201. That charge's energies and levels are those of the open vacancy with the passivant beside it. In HSE06's charge +2 the passivant has left the vacancy's neighbours, and bonds only to O193 and O201. That charge's energies and levels are those of the open vacancy with the passivant beside it. Bare: In HSE06 these atoms have left their sites in the clean stack, by up to 1.8 Å: in charge +2, Si118, Si137, O152 and O188; in charge +1, Si137. The energies and levels of such a charge include that rearrangement. With the passivant: In HSE06 these atoms have left their sites in the clean stack, by up to 1.7 Å: in charge +4 and +3, Si118, Si137, O152 and O188; in charge 0, Si118. The energies and levels of such a charge include that rearrangement. With the passivant: In HSE06's charge +4 and +3 the defect's rebonding has left Si102 short of a bond, about 5 Å away and 1.1 Å into the Si from interface 1, Si(001) under SiO₂. In charge +3 an unpaired electron is centred there. A carrier on such an atom counts as staying at the defect, but the place given and the model of the images don't follow it there. With the passivant: In HSE06's charge +4 and +3 one of the stack's own H atoms has left its bond (Si102–H109), which makes another defect. Its energy and levels include that reaction.", "HSE06": 5.83, "HISS": 6.17, "r²SCAN": 5.9}], "agreement": {"margin": 0.05, "all methods": {"on_each_member's_sign": {"agree": 4, "disagree": 0}, "on_each_pair's_order": {"agree": 5, "disagree": 0, "too_close_to_tell": 1}}, "HISS against HSE06": {"on_each_member's_sign": {"agree": 4, "disagree": 0}, "on_each_pair's_order": {"agree": 5, "disagree": 0, "too_close_to_tell": 1}, "mean_difference": 0.225, "mean_absolute_difference_as_percent_of_the_mean_size": 4.3, "mean_absolute_difference_in_changes_between_members_as_percent_of_their_mean_size": 16.8}, "r²SCAN against HSE06": {"on_each_member's_sign": {"agree": 4, "disagree": 0}, "on_each_pair's_order": {"agree": 5, "disagree": 0, "too_close_to_tell": 1}, "mean_difference": 0.183, "mean_absolute_difference_as_percent_of_the_mean_size": 3.5, "mean_absolute_difference_in_changes_between_members_as_percent_of_their_mean_size": 24.1}}}, {"quantity": "the energy that passivation takes up, in eV, with atoms exchanged with their elements and the Fermi level at mid-gap in Si", "methods_and_checks": ["Plane-wave PAW DFT, with waves that fade out about a cutoff of 510 eV and end at 561, the one k-point (¼, ¼, ¼) and 0.01 eV of Gaussian smearing. The meta-GGA r²SCAN and the screened hybrid HSE06 each relaxed all the atoms, at a fixed lattice. The learned potential PET-MAD proposed the forms. Each defect is in its lowest held charge, and a group such as OH is whole unless a note says otherwise. A layer's band edges are calculated apart, in the same functional on a k-mesh, and lined up by the potential at its inner atoms. They are the bulk material's, and lack a thin layer's confinement, though a monolayer's are those of the lone sheet. A crystal's have r²SCAN's shift from spin–orbit coupling, which nothing else has, and a glass's lie in the tails of its bands. Against 10 measured activation energies of H₂'s reaction with dangling bonds and of the H's loss, with zero-point terms, HSE06 was 0.35 eV off on average (16% of their size). That missed our marks, but beat predicting no change between like cases. The others' mean misses were: HISS 0.36 eV (17%), r²SCAN 0.39 eV (18%). At the Si and Ge of a channel, its barriers counted from H₂ in the gas were on average 0.33 eV too low (21%), and its energies to free an H atom 0.48 eV too high (18%). Some of the measured barriers count from H₂ dissolved in the oxide, which could move that first error by 0.1 eV (6%) either way. Those are all in Si, SiGe, SiC or SiO₂, and no other material's, passivant's or step's energy was checked. r²SCAN's anharmonic X–H stretches were on average 2.6% from 12 measured ones, some of them on free surfaces. That failed our check, as it did no better between like cases than predicting no change. Against 10 measured levels of dangling bonds at Si and SiC under SiO₂, HSE06 was 0.58 eV off on average (28% of the gap). That failed our check, as it did no better between like cases than predicting no change. On Si its +1/0 levels were on average 0.31 eV too low (28%), and its 0/−1 levels 0.13 eV too high (12%). On SiC those of a C adatom over a second-layer C, which may not be the measured centre, were 2.01 eV too high (62%). Against 46 measured levels of main-group defects in bulk crystals, placed in the middle of such stacks' channels, HSE06 gave a value for 43, and was 0.13 eV off on average (7% of the gap). That missed our marks, but beat predicting no change between like cases. Against 24 measured levels of transition metals placed likewise, HSE06 was 0.18 eV off on average (13% of the gap). That passed our check. Against 9 measured levels in insulators, which are less surely assigned, HSE06 gave a value for 7, and was 0.54 eV off on average (8% of the insulator's calculated gap), mostly too low. That missed our marks, but beat predicting no change between like cases. Against 36 measured valence offsets at insulators, HSE06 was 0.73 eV off on average (36% of their size), mostly too low. That missed our marks, but beat predicting no change between like cases. HSE06's isotropic hyperfine couplings were a median of 22% from 9 measured ones. That missed our marks, but beat predicting no change between like cases. For SiO₂ on Si(001) (model 3), the HSE06 barrier for holes from Si into amorphous SiO₂, as a mean over its interfaces, is 0.69 eV (15%) under the median of 4 laboratories' measurements. For SiO₂ on Si(001) (model 3), the HSE06 barrier for electrons from the valence edge of Si into amorphous SiO₂, as a mean over its interfaces, is 0.55 eV (13%) under the median of 2 laboratories' measurements. On SiO₂ on Si(001) (model 3): The disorder of so small a cell leaves a built-in field of about 0.5 V/nm in the film, in HSE06, which shifts its levels with depth."], "members": [{"member": "at a depth of -0.3 Å (O208, which was bonded to two Si)", "HSE06": -0.42, "HISS": -0.62, "r²SCAN": -0.43}, {"member": "at a depth of 0.4 Å (O203, which was bonded to two Si)", "HSE06": -0.42, "HISS": -0.61, "r²SCAN": -0.52}, {"member": "at a depth of 1.8 Å (O200, which was bonded to two Si)", "note": "In HSE06's charge +2 the passivant has left the vacancy's neighbours, and bonds only to O174 and O208. That charge's energies and levels are those of the open vacancy with the passivant beside it. In HSE06's charge +1 the passivant has left the vacancy's neighbours, and bonds only to O174 and O208. That charge's energies and levels are those of the open vacancy with the passivant beside it. Bare: In charge 0 the atoms ended in different forms in HSE06 and r²SCAN, so part of their difference is one of structure.", "HSE06": -0.64, "HISS": -0.83, "r²SCAN": -0.77}, {"member": "at a depth of 5.6 Å (O153, which was bonded to two Si)", "note": "In HSE06's charge +4 the passivant has left the vacancy's neighbours, and bonds only to O176 and O201. That charge's energies and levels are those of the open vacancy with the passivant beside it. In HSE06's charge +3 the passivant has left the vacancy's neighbours, and bonds only to O176 and O201. That charge's energies and levels are those of the open vacancy with the passivant beside it. In HSE06's charge +2 the passivant has left the vacancy's neighbours, and bonds only to O193 and O201. That charge's energies and levels are those of the open vacancy with the passivant beside it. Bare: In HSE06 these atoms have left their sites in the clean stack, by up to 1.8 Å: in charge +2, Si118, Si137, O152 and O188; in charge +1, Si137. The energies and levels of such a charge include that rearrangement. With the passivant: In HSE06 these atoms have left their sites in the clean stack, by up to 1.7 Å: in charge +4 and +3, Si118, Si137, O152 and O188; in charge 0, Si118. The energies and levels of such a charge include that rearrangement. With the passivant: In HSE06's charge +4 and +3 the defect's rebonding has left Si102 short of a bond, about 5 Å away and 1.1 Å into the Si from interface 1, Si(001) under SiO₂. In charge +3 an unpaired electron is centred there. A carrier on such an atom counts as staying at the defect, but the place given and the model of the images don't follow it there. With the passivant: In HSE06's charge +4 and +3 one of the stack's own H atoms has left its bond (Si102–H109), which makes another defect. Its energy and levels include that reaction.", "HSE06": -1.3, "HISS": -1.65, "r²SCAN": -1.23}], "agreement": {"margin": 0.05, "all methods": {"on_each_member's_sign": {"agree": 4, "disagree": 0}, "on_each_pair's_order": {"agree": 5, "disagree": 0, "too_close_to_tell": 1}}, "HISS against HSE06": {"on_each_member's_sign": {"agree": 4, "disagree": 0}, "on_each_pair's_order": {"agree": 5, "disagree": 0, "too_close_to_tell": 1}, "mean_difference": -0.232, "mean_absolute_difference_as_percent_of_the_mean_size": 33.5, "mean_absolute_difference_in_changes_between_members_as_percent_of_their_mean_size": 17.1}, "r²SCAN against HSE06": {"on_each_member's_sign": {"agree": 4, "disagree": 0}, "on_each_pair's_order": {"agree": 5, "disagree": 0, "too_close_to_tell": 1}, "mean_difference": -0.0425, "mean_absolute_difference_as_percent_of_the_mean_size": 11.2, "mean_absolute_difference_in_changes_between_members_as_percent_of_their_mean_size": 24.1}}}, {"quantity": "the level +2/+1 with the passivant, in eV over the valence edge of Si", "methods_and_checks": ["Plane-wave PAW DFT, with waves that fade out about a cutoff of 510 eV and end at 561, the one k-point (¼, ¼, ¼) and 0.01 eV of Gaussian smearing. The meta-GGA r²SCAN and the screened hybrid HSE06 each relaxed all the atoms, at a fixed lattice. The learned potential PET-MAD proposed the forms. Each defect is in its lowest held charge, and a group such as OH is whole unless a note says otherwise. A layer's band edges are calculated apart, in the same functional on a k-mesh, and lined up by the potential at its inner atoms. They are the bulk material's, and lack a thin layer's confinement, though a monolayer's are those of the lone sheet. A crystal's have r²SCAN's shift from spin–orbit coupling, which nothing else has, and a glass's lie in the tails of its bands. Against 10 measured activation energies of H₂'s reaction with dangling bonds and of the H's loss, with zero-point terms, HSE06 was 0.35 eV off on average (16% of their size). That missed our marks, but beat predicting no change between like cases. The others' mean misses were: HISS 0.36 eV (17%), r²SCAN 0.39 eV (18%). At the Si and Ge of a channel, its barriers counted from H₂ in the gas were on average 0.33 eV too low (21%), and its energies to free an H atom 0.48 eV too high (18%). Some of the measured barriers count from H₂ dissolved in the oxide, which could move that first error by 0.1 eV (6%) either way. Those are all in Si, SiGe, SiC or SiO₂, and no other material's, passivant's or step's energy was checked. r²SCAN's anharmonic X–H stretches were on average 2.6% from 12 measured ones, some of them on free surfaces. That failed our check, as it did no better between like cases than predicting no change. Against 10 measured levels of dangling bonds at Si and SiC under SiO₂, HSE06 was 0.58 eV off on average (28% of the gap). That failed our check, as it did no better between like cases than predicting no change. On Si its +1/0 levels were on average 0.31 eV too low (28%), and its 0/−1 levels 0.13 eV too high (12%). On SiC those of a C adatom over a second-layer C, which may not be the measured centre, were 2.01 eV too high (62%). Against 46 measured levels of main-group defects in bulk crystals, placed in the middle of such stacks' channels, HSE06 gave a value for 43, and was 0.13 eV off on average (7% of the gap). That missed our marks, but beat predicting no change between like cases. Against 24 measured levels of transition metals placed likewise, HSE06 was 0.18 eV off on average (13% of the gap). That passed our check. Against 9 measured levels in insulators, which are less surely assigned, HSE06 gave a value for 7, and was 0.54 eV off on average (8% of the insulator's calculated gap), mostly too low. That missed our marks, but beat predicting no change between like cases. Against 36 measured valence offsets at insulators, HSE06 was 0.73 eV off on average (36% of their size), mostly too low. That missed our marks, but beat predicting no change between like cases. HSE06's isotropic hyperfine couplings were a median of 22% from 9 measured ones. That missed our marks, but beat predicting no change between like cases. For SiO₂ on Si(001) (model 3), the HSE06 barrier for holes from Si into amorphous SiO₂, as a mean over its interfaces, is 0.69 eV (15%) under the median of 4 laboratories' measurements. For SiO₂ on Si(001) (model 3), the HSE06 barrier for electrons from the valence edge of Si into amorphous SiO₂, as a mean over its interfaces, is 0.55 eV (13%) under the median of 2 laboratories' measurements. On SiO₂ on Si(001) (model 3): The disorder of so small a cell leaves a built-in field of about 0.5 V/nm in the film, in HSE06, which shifts its levels with depth."], "members": [{"member": "at a depth of -0.3 Å (O208, which was bonded to two Si)", "note": "In HSE06 these two charges are never the lowest together.", "HISS": 0.3, "TASK": -0.01, "r²SCAN": -0.04}, {"member": "at a depth of 1.8 Å (O200, which was bonded to two Si)", "note": "In HSE06 these two charges are never the lowest together. In HSE06's charge +2 the passivant has left the vacancy's neighbours, and bonds only to O174 and O208. That charge's energies and levels are those of the open vacancy with the passivant beside it. In HSE06's charge +1 the passivant has left the vacancy's neighbours, and bonds only to O174 and O208. That charge's energies and levels are those of the open vacancy with the passivant beside it. Bare: In charge 0 the atoms ended in different forms in HSE06 and r²SCAN, so part of their difference is one of structure.", "HSE06": 0.61, "HISS": 0.79, "TASK": 0.27, "r²SCAN": 0.28}]}, {"quantity": "the level +2/0 with the passivant, in eV over the valence edge of Si", "methods_and_checks": ["Plane-wave PAW DFT, with waves that fade out about a cutoff of 510 eV and end at 561, the one k-point (¼, ¼, ¼) and 0.01 eV of Gaussian smearing. The meta-GGA r²SCAN and the screened hybrid HSE06 each relaxed all the atoms, at a fixed lattice. The learned potential PET-MAD proposed the forms. Each defect is in its lowest held charge, and a group such as OH is whole unless a note says otherwise. A layer's band edges are calculated apart, in the same functional on a k-mesh, and lined up by the potential at its inner atoms. They are the bulk material's, and lack a thin layer's confinement, though a monolayer's are those of the lone sheet. A crystal's have r²SCAN's shift from spin–orbit coupling, which nothing else has, and a glass's lie in the tails of its bands. Against 10 measured activation energies of H₂'s reaction with dangling bonds and of the H's loss, with zero-point terms, HSE06 was 0.35 eV off on average (16% of their size). That missed our marks, but beat predicting no change between like cases. The others' mean misses were: HISS 0.36 eV (17%), r²SCAN 0.39 eV (18%). At the Si and Ge of a channel, its barriers counted from H₂ in the gas were on average 0.33 eV too low (21%), and its energies to free an H atom 0.48 eV too high (18%). Some of the measured barriers count from H₂ dissolved in the oxide, which could move that first error by 0.1 eV (6%) either way. Those are all in Si, SiGe, SiC or SiO₂, and no other material's, passivant's or step's energy was checked. r²SCAN's anharmonic X–H stretches were on average 2.6% from 12 measured ones, some of them on free surfaces. That failed our check, as it did no better between like cases than predicting no change. Against 10 measured levels of dangling bonds at Si and SiC under SiO₂, HSE06 was 0.58 eV off on average (28% of the gap). That failed our check, as it did no better between like cases than predicting no change. On Si its +1/0 levels were on average 0.31 eV too low (28%), and its 0/−1 levels 0.13 eV too high (12%). On SiC those of a C adatom over a second-layer C, which may not be the measured centre, were 2.01 eV too high (62%). Against 46 measured levels of main-group defects in bulk crystals, placed in the middle of such stacks' channels, HSE06 gave a value for 43, and was 0.13 eV off on average (7% of the gap). That missed our marks, but beat predicting no change between like cases. Against 24 measured levels of transition metals placed likewise, HSE06 was 0.18 eV off on average (13% of the gap). That passed our check. Against 9 measured levels in insulators, which are less surely assigned, HSE06 gave a value for 7, and was 0.54 eV off on average (8% of the insulator's calculated gap), mostly too low. That missed our marks, but beat predicting no change between like cases. Against 36 measured valence offsets at insulators, HSE06 was 0.73 eV off on average (36% of their size), mostly too low. That missed our marks, but beat predicting no change between like cases. HSE06's isotropic hyperfine couplings were a median of 22% from 9 measured ones. That missed our marks, but beat predicting no change between like cases. For SiO₂ on Si(001) (model 3), the HSE06 barrier for holes from Si into amorphous SiO₂, as a mean over its interfaces, is 0.69 eV (15%) under the median of 4 laboratories' measurements. For SiO₂ on Si(001) (model 3), the HSE06 barrier for electrons from the valence edge of Si into amorphous SiO₂, as a mean over its interfaces, is 0.55 eV (13%) under the median of 2 laboratories' measurements. On SiO₂ on Si(001) (model 3): The disorder of so small a cell leaves a built-in field of about 0.5 V/nm in the film, in HSE06, which shifts its levels with depth."], "members": [{"member": "at a depth of -0.3 Å (O208, which was bonded to two Si)", "HSE06": -0.62, "HISS": -0.55, "TASK": -0.94, "r²SCAN": -0.81}, {"member": "at a depth of 0.4 Å (O203, which was bonded to two Si)", "HSE06": -0.53, "HISS": -0.43, "TASK": -0.97, "r²SCAN": -0.76}, {"member": "at a depth of 1.8 Å (O200, which was bonded to two Si)", "note": "In HSE06's charge +2 the passivant has left the vacancy's neighbours, and bonds only to O174 and O208. That charge's energies and levels are those of the open vacancy with the passivant beside it. In HSE06's charge +1 the passivant has left the vacancy's neighbours, and bonds only to O174 and O208. That charge's energies and levels are those of the open vacancy with the passivant beside it. Bare: In charge 0 the atoms ended in different forms in HSE06 and r²SCAN, so part of their difference is one of structure.", "HSE06": -1.11, "HISS": -1.1, "TASK": -1.83, "r²SCAN": -1.44}, {"member": "at a depth of 5.6 Å (O153, which was bonded to two Si)", "note": "In HSE06 these two charges are never the lowest together. In HSE06's charge +4 the passivant has left the vacancy's neighbours, and bonds only to O176 and O201. That charge's energies and levels are those of the open vacancy with the passivant beside it. In HSE06's charge +3 the passivant has left the vacancy's neighbours, and bonds only to O176 and O201. That charge's energies and levels are those of the open vacancy with the passivant beside it. In HSE06's charge +2 the passivant has left the vacancy's neighbours, and bonds only to O193 and O201. That charge's energies and levels are those of the open vacancy with the passivant beside it. Bare: In HSE06 these atoms have left their sites in the clean stack, by up to 1.8 Å: in charge +2, Si118, Si137, O152 and O188; in charge +1, Si137. The energies and levels of such a charge include that rearrangement. With the passivant: In HSE06 these atoms have left their sites in the clean stack, by up to 1.7 Å: in charge +4 and +3, Si118, Si137, O152 and O188; in charge 0, Si118. The energies and levels of such a charge include that rearrangement. With the passivant: In HSE06's charge +4 and +3 the defect's rebonding has left Si102 short of a bond, about 5 Å away and 1.1 Å into the Si from interface 1, Si(001) under SiO₂. In charge +3 an unpaired electron is centred there. A carrier on such an atom counts as staying at the defect, but the place given and the model of the images don't follow it there. With the passivant: In HSE06's charge +4 and +3 one of the stack's own H atoms has left its bond (Si102–H109), which makes another defect. Its energy and levels include that reaction.", "HSE06": -1.39, "HISS": -1.4, "TASK": -1.89, "r²SCAN": -1.71}], "agreement": {"margin": 0.05, "HISS against HSE06": {"on_each_member's_sign": {"agree": 4, "disagree": 0}, "on_each_pair's_order": {"agree": 6, "disagree": 0}, "mean_difference": 0.0425, "mean_absolute_difference_as_percent_of_the_mean_size": 5.2, "mean_absolute_difference_in_changes_between_members_as_percent_of_their_mean_size": 12.7}, "TASK against HSE06": {"on_each_member's_sign": {"agree": 4, "disagree": 0}, "on_each_pair's_order": {"agree": 5, "disagree": 0, "too_close_to_tell": 1}, "mean_difference": -0.495, "mean_absolute_difference_as_percent_of_the_mean_size": 54.2, "mean_absolute_difference_in_changes_between_members_as_percent_of_their_mean_size": 41.0}, "r²SCAN against HSE06": {"on_each_member's_sign": {"agree": 4, "disagree": 0}, "on_each_pair's_order": {"agree": 5, "disagree": 0, "too_close_to_tell": 1}, "mean_difference": -0.267, "mean_absolute_difference_as_percent_of_the_mean_size": 29.3, "mean_absolute_difference_in_changes_between_members_as_percent_of_their_mean_size": 16.6}}}, {"quantity": "the level +1/0 with the passivant, in eV over the valence edge of Si", "methods_and_checks": ["Plane-wave PAW DFT, with waves that fade out about a cutoff of 510 eV and end at 561, the one k-point (¼, ¼, ¼) and 0.01 eV of Gaussian smearing. The meta-GGA r²SCAN and the screened hybrid HSE06 each relaxed all the atoms, at a fixed lattice. The learned potential PET-MAD proposed the forms. Each defect is in its lowest held charge, and a group such as OH is whole unless a note says otherwise. A layer's band edges are calculated apart, in the same functional on a k-mesh, and lined up by the potential at its inner atoms. They are the bulk material's, and lack a thin layer's confinement, though a monolayer's are those of the lone sheet. A crystal's have r²SCAN's shift from spin–orbit coupling, which nothing else has, and a glass's lie in the tails of its bands. Against 10 measured activation energies of H₂'s reaction with dangling bonds and of the H's loss, with zero-point terms, HSE06 was 0.35 eV off on average (16% of their size). That missed our marks, but beat predicting no change between like cases. The others' mean misses were: HISS 0.36 eV (17%), r²SCAN 0.39 eV (18%). At the Si and Ge of a channel, its barriers counted from H₂ in the gas were on average 0.33 eV too low (21%), and its energies to free an H atom 0.48 eV too high (18%). Some of the measured barriers count from H₂ dissolved in the oxide, which could move that first error by 0.1 eV (6%) either way. Those are all in Si, SiGe, SiC or SiO₂, and no other material's, passivant's or step's energy was checked. r²SCAN's anharmonic X–H stretches were on average 2.6% from 12 measured ones, some of them on free surfaces. That failed our check, as it did no better between like cases than predicting no change. Against 10 measured levels of dangling bonds at Si and SiC under SiO₂, HSE06 was 0.58 eV off on average (28% of the gap). That failed our check, as it did no better between like cases than predicting no change. On Si its +1/0 levels were on average 0.31 eV too low (28%), and its 0/−1 levels 0.13 eV too high (12%). On SiC those of a C adatom over a second-layer C, which may not be the measured centre, were 2.01 eV too high (62%). Against 46 measured levels of main-group defects in bulk crystals, placed in the middle of such stacks' channels, HSE06 gave a value for 43, and was 0.13 eV off on average (7% of the gap). That missed our marks, but beat predicting no change between like cases. Against 24 measured levels of transition metals placed likewise, HSE06 was 0.18 eV off on average (13% of the gap). That passed our check. Against 9 measured levels in insulators, which are less surely assigned, HSE06 gave a value for 7, and was 0.54 eV off on average (8% of the insulator's calculated gap), mostly too low. That missed our marks, but beat predicting no change between like cases. Against 36 measured valence offsets at insulators, HSE06 was 0.73 eV off on average (36% of their size), mostly too low. That missed our marks, but beat predicting no change between like cases. HSE06's isotropic hyperfine couplings were a median of 22% from 9 measured ones. That missed our marks, but beat predicting no change between like cases. For SiO₂ on Si(001) (model 3), the HSE06 barrier for holes from Si into amorphous SiO₂, as a mean over its interfaces, is 0.69 eV (15%) under the median of 4 laboratories' measurements. For SiO₂ on Si(001) (model 3), the HSE06 barrier for electrons from the valence edge of Si into amorphous SiO₂, as a mean over its interfaces, is 0.55 eV (13%) under the median of 2 laboratories' measurements. On SiO₂ on Si(001) (model 3): The disorder of so small a cell leaves a built-in field of about 0.5 V/nm in the film, in HSE06, which shifts its levels with depth."], "members": [{"member": "at a depth of -0.3 Å (O208, which was bonded to two Si)", "note": "In HSE06 these two charges are never the lowest together.", "HSE06": -1.45, "HISS": -1.4, "TASK": -1.88, "r²SCAN": -1.59}, {"member": "at a depth of 1.8 Å (O200, which was bonded to two Si)", "note": "In HSE06 these two charges are never the lowest together. In HSE06's charge +2 the passivant has left the vacancy's neighbours, and bonds only to O174 and O208. That charge's energies and levels are those of the open vacancy with the passivant beside it. In HSE06's charge +1 the passivant has left the vacancy's neighbours, and bonds only to O174 and O208. That charge's energies and levels are those of the open vacancy with the passivant beside it. Bare: In charge 0 the atoms ended in different forms in HSE06 and r²SCAN, so part of their difference is one of structure.", "HSE06": -2.83, "HISS": -2.99, "TASK": -3.93, "r²SCAN": -3.15}], "agreement": {"margin": 0.05, "HISS against HSE06": {"on_each_member's_sign": {"agree": 2, "disagree": 0}, "on_each_pair's_order": {"agree": 1, "disagree": 0}, "mean_difference": -0.055, "mean_absolute_difference_as_percent_of_the_mean_size": 4.9, "mean_absolute_difference_in_changes_between_members_as_percent_of_their_mean_size": 15.2}, "TASK against HSE06": {"on_each_member's_sign": {"agree": 2, "disagree": 0}, "on_each_pair's_order": {"agree": 1, "disagree": 0}, "mean_difference": -0.765, "mean_absolute_difference_as_percent_of_the_mean_size": 35.7, "mean_absolute_difference_in_changes_between_members_as_percent_of_their_mean_size": 48.6}, "r²SCAN against HSE06": {"on_each_member's_sign": {"agree": 2, "disagree": 0}, "on_each_pair's_order": {"agree": 1, "disagree": 0}, "mean_difference": -0.23, "mean_absolute_difference_as_percent_of_the_mean_size": 10.7, "mean_absolute_difference_in_changes_between_members_as_percent_of_their_mean_size": 13.0}}}]}